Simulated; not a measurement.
{"formula": "AgMgRhF6", "space_group": "P-31c", "property": "band gap", "method": {"name": "HSE06, without phonons or spin–orbit coupling, but for the values that name the coupling", "program": "dft"}, "notes": ["If this gap lies between the filled and the empty d levels of Rh, excitations within that shell can absorb light far below it.", "HSE06's band edges were sought on its k-mesh, at points where the ground state's bands lie at or near their edges, and where its own levels pointed to a narrower gap. So a place that symmetry doesn't fix is usually taken from those bands, and is only rough.", "Coordinates of k are in the reciprocal axes of the conventional cell."], "values": {"band_gap_eV": 3.94, "gap_type": "indirect", "valence_top_at": "Γ", "conduction_bottom_at": "near k = (0.46, −0.21, 0.33)", "least_direct_gap_eV": 4.02, "least_direct_gap_at": "near k = (0.22, 0.22, 0.49)", "band_gap_with_spin_orbit_eV": 3.91}, "structure": {"cell": {"a": 5.255, "c": 10.422}, "sites": [["Ag", "2b", 0, 0, 0], ["Mg", "2c", "1/3", "2/3", 0.25], ["Rh", "2d", "2/3", "1/3", 0.25], ["F", "12i", 0.0013, 0.3598, 0.648]], "relaxed_in": "r²SCAN", "starting_structure": "a calculated one from the Alexandria database"}, "ground_state": {"method": "r²SCAN", "program": "dft", "energy_above_hull_meV_per_atom": 30, "band_gap_eV": 2.23, "magnetic_order": "none"}, "notes_on_the_results": {"notes": ["The gap with spin–orbit coupling is HSE06's, less the 0.03 eV that the coupling takes from the gap in r²SCAN on this structure."], "on_the_method": {"known_error": "In our tests on 13 compounds of Ru, Rh or Os without moments, to which it gave under 2.3 eV, HSE06's gap was always wider than the measured one, by 0.35 eV on average."}}, "run_times": {"this_property": ["HSE06 single point with band energies (18 atoms, 48 k-points, bands at 4 k-points): 49 s on 16 vCPUs (AMD EPYC).", "r²SCAN+SOC single point with band energies (18 atoms, 48 k-points, with a search for the band edges over many further k-points): 13 s on 16 vCPUs (AMD EPYC).", "Together these used 17 vCPU-minutes.", "Of these, the runs added for a study of the band edges with spin–orbit coupling (methods run: r²SCAN+SOC) used 3.5 vCPU-minutes.", "A calculation may also rest on runs that weren't added for it."]}}